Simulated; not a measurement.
{"material": "amorphous Zr₂Al₂O₇", "defect": "holes trapped by the film itself, singly and as a closed-shell pair", "method": "These results are calculated by density functional theory, in the hybrid HSE06 unless a key names another functional. The film is modelled by 6 periodic cells, with no surface, which were chosen from 8 for a low energy and a wide gap. First the learned potential PET-MAD-S 1.6 quenched them from the melt at about 60 K/ps, with springs to keep hot anions from pairing. r²SCAN then aged each by keeping whichever of over 100 local disturbances lowered it, and r²SCAN+rVV10 relaxed it to zero stress. Plain r²SCAN then relaxed its atoms once more. Each site is one cell, with the deepest trap that was found in it at each charge. A pair can lie elsewhere than a single carrier, or switch several bonds, so U needn't be one trap's. Our plane-wave PAW DFT code relaxed each charge at fixed volume and spin, first in r²SCAN (500 eV) from distorted starts and from the neighbouring charges' structures, and then in HSE06 (450 eV) from the best of those, at Γ. Spin–orbit coupling and zero-point motion are left out. Charged cells have Kumagai and Oba's correction, and vertical levels that of Gake et al., both in our own code, with the film's dielectric constants from perturbation theory in r²SCAN, at Γ in one to three of its cells.", "known_error": "In our tests, mostly on vacancies, H and main-group guests in oxides and nitrides, a site's thermodynamic level in HSE06 moved by 0.05 eV in VASP at the same structures (root mean square), by 0.2 in a cell four times as large, and by 0.2 with 60% more starts, which moved a mean of six sites by 0.1. Most hardly moved, and a few by 1 eV or more. Those starts moved HSE06's vertical levels by 0.4 eV, and formation energies in both HSE06 and r²SCAN by 0.2, apart from two sites in Si₃N₄. Where we compared them, HSE06's gaps of such cells lay from about 1.5 eV under measured ones (SiO₂ and AlN) to about 1 over (Nb₂O₅), so whether a level near an edge is in a real film's gap isn't settled.", "check_against_measurements": "In HSE06, eleven vertical levels in amorphous oxides were 0.9 eV from measured absorption, photoemission and detrapping energies (root mean square), which misses our bar of 0.6, though an absorption also has the attraction that these leave out. The error in a change was 1.2 eV, against 2.1 for predicting none. HSE06's thermodynamic levels in two silicate glasses failed against redox potentials in melts: under 80% of pairs were in order, and changes were worse than predicting none. A melt compensates each charge and these cells don't, and the errors follow the defect's charge, by about 1 eV for each unit.", "definitions": "A level is the Fermi level at which two relaxed charges are equal in energy, whatever barrier lies between them. A vertical level keeps the atoms of its first charge, and has no attraction between electron and hole. Each method's edges are its own highest filled and lowest empty levels of the same cell with nothing added. They can be tail states, and they and the film's own traps can lie on the miscoordinated atoms that a fast quench leaves. U is the level at which a charge gains an electron less that at which it loses one. A carrier counts as spread if under about half of it lies in a sphere of 15 atoms' volume. So small a cell can't hold a shallow, hydrogen-like state. A state with no unpaired electron is spin-restricted. Each method has its own state of each charge, which is the lowest that it found, except that one with a spread carrier has to be 0.7 eV lower to count. Charges that weren't tried can be lower, as the film itself can trap further carriers. A bond is any contact within 0.45 Å of the covalent radii's sum that no third atom bridges at over 80°. An atom's spin or share is that in its Voronoi cell.", "charges_tried": ["+2", "+1", "0"], "site": "2 of 6", "the_host_cells_atoms_by_number_of_bonds_in_r2scan": {"Al": {"4": 7, "5": 10, "6": 3}, "O": {"2": 1, "3": 44, "4": 24, "5": 1}, "Zr": {"5": 1, "6": 4, "7": 10, "8": 5}}, "structure_before_relaxing_made_from_the_r2scan_host": {"lattice_angstrom": [[10.906, -0.056, -0.169], [-0.057, 10.584, 0.031], [-0.17, 0.031, 10.558]], "positions_angstrom": {"Al1": [3.55, 3.93, 9.39], "Al2": [6.1, 5.06, 1.66], "Al3": [6.37, 8.73, 8.16], "Al4": [2.34, 6.41, 5.36], "Al5": [7.37, 2.56, -0.12], "Al6": [3.26, 8.27, 7.89], "Al7": [9.19, 10.02, 7.3], "Al8": [7.34, 7.09, 10.39], "Al9": [6.21, 3.18, 7.43], "Al10": [3.85, 9.82, 2.45], "Al11": [1.69, 1.82, 9.35], "Al12": [5.55, 7.2, 3.31], "Al13": [10.15, 10.46, 10.35], "Al14": [8.52, 5.2, 7.94], "Al15": [10.39, 1.71, 5.35], "Al16": [9.75, 10.48, 2.83], "Al17": [2.32, 9.44, 0.17], "Al18": [3.51, 9.02, 5.2], "Al19": [0.51, 7.87, 9.12], "Al20": [1.7, 11.08, 6.83], "O21": [8.63, 7.05, 11.61], "O22": [9.28, 9.27, 5.56], "O23": [7.06, 4.76, 7.01], "O24": [3.32, 0.02, 4.25], "O25": [10.43, 8.75, 7.73], "O26": [4.67, 5.93, 2.3], "O27": [8.99, 6.41, 6.73], "O28": [6.18, 1.02, -0.25], "O29": [7.41, 1.8, 1.68], "O30": [6.36, 7.21, 7.3], "O31": [5.49, 0.22, 2.3], "O32": [6.04, 6.27, 0.26], "O33": [1.94, 3.55, 8.69], "O34": [9.99, 4.17, 8.03], "O35": [9.24, 3.93, 2.27], "O36": [2.39, 9.46, 6.8], "O37": [4.09, 9.04, 0.71], "O38": [6.7, 1.2, 4.71], "O39": [6.93, 7.88, 4.49], "O40": [4.21, 8.38, 3.57], "O41": [0.64, 4.02, 0.69], "O42": [9.15, 10.62, 1.08], "O43": [0.5, 9.16, -0.08], "O44": [4.7, 9.33, 8.39], "O45": [0.96, 0.86, 5.25], "O46": [6.14, 3.69, 0.49], "O47": [4.06, 6.75, 8.67], "O48": [0.84, 3.34, 3.15], "O49": [7.54, 2.78, 8.6], "O50": [1.65, 8.02, 4.74], "O51": [10.92, 3.38, 5.59], "O52": [9.26, 1.2, 6.61], "O53": [9.32, 6.59, 4.29], "O54": [0.67, 1.4, 7.9], "O55": [0.88, 6.72, 7.64], "O56": [3.35, 5.02, 0.09], "O57": [2.49, 0.24, 9.57], "O58": [-0.05, 6.53, 10.08], "O59": [3.41, 3.38, 2.35], "O60": [6.54, 8.3, 1.95], "O61": [11.32, 0.77, 2.28], "O62": [11.07, 1.51, 10.19], "O63": [7.11, 5.95, 2.95], "O64": [2.27, 8.2, 9.41], "O65": [4.89, 4.11, 8.3], "O66": [5.38, 5.88, 4.95], "O67": [2.07, 9.42, 2.02], "O68": [2.35, 6.92, 1.37], "O69": [2.64, 5.55, 3.83], "O70": [3.66, 2.33, 10.12], "O71": [8.97, 2.99, 10.47], "O72": [9.2, 0.17, 8.93], "O73": [9.46, 1.5, 3.8], "O74": [3.62, 7.45, 6.23], "O75": [7.02, 8.71, 9.83], "O76": [3.27, 2.56, 4.76], "O77": [5.43, 3.31, 5.74], "O78": [3.28, 1.29, 7.22], "O79": [8.42, 4.11, 4.71], "O80": [0.2, 5.95, 2.46], "O81": [8.19, 5.76, 9.53], "O82": [10.3, 8.76, 2.85], "O83": [5.84, 3.52, 2.98], "O84": [8.05, 9.89, 3.18], "O85": [5.15, 9.82, 5.7], "O86": [5.7, 1.45, 7.48], "O87": [7.44, 9.72, 7.21], "O88": [2.92, 5.02, 6.4], "O89": [0.59, 5.84, 5.43], "O90": [3.26, 0.96, 1.84], "Zr91": [4.24, 4.26, 4.19], "Zr92": [4.08, 6.97, 0.2], "Zr93": [8.42, 7.77, 2.87], "Zr94": [4.92, 5.83, 7.11], "Zr95": [7.63, 2.58, 3.56], "Zr96": [2.12, 1.52, 3.42], "Zr97": [1.18, 7.86, 2.78], "Zr98": [10.49, 2.47, 1.46], "Zr99": [7.51, 5.91, 5.24], "Zr100": [4.69, 1.32, 5.65], "Zr101": [6.97, 10.15, 1.22], "Zr102": [7.13, 9.82, 5.18], "Zr103": [10.48, 7.59, 5.98], "Zr104": [9.57, 2.16, 8.51], "Zr105": [4.47, 0.68, 8.89], "Zr106": [0.96, 4.65, 7.22], "Zr107": [4.93, 2.12, 1.46], "Zr108": [10.36, 4.63, 3.93], "Zr109": [2.13, 4.92, 1.82], "Zr110": [9.77, 5.38, 10.95]}}, "gap_in_hse06_ev": 5.45, "gap_in_r2scan_ev": 4.21, "levels": [{"charges": "+2/+1", "above_valence_edge_in_hse06_ev": 1.47, "below_conduction_edge_in_hse06_ev": 3.98, "above_valence_edge_in_r2scan_ev": 0.36}, {"charges": "+1/0", "above_valence_edge_in_hse06_ev": 0.94, "below_conduction_edge_in_hse06_ev": 4.5, "above_valence_edge_in_r2scan_ev": 0.18}, {"charges": "+2/0", "above_valence_edge_in_hse06_ev": 1.21, "below_conduction_edge_in_hse06_ev": 4.24, "above_valence_edge_in_r2scan_ev": 0.27}], "vertical_levels": [{"from_charge": "+1", "to_charge": "0", "above_valence_edge_in_hse06_ev": 2.96, "below_conduction_edge_in_hse06_ev": 2.49}], "u_by_charge_in_hse06_ev": {"+1": -0.52}, "states_in_hse06": [{"charge": "+2", "unpaired_electrons": 0, "carriers": "bound", "lowest_of_the_charges_tried_at_fermi_levels": "below 1.21 eV", "correction_included_in_hse06_ev": 0.45, "new_bonds_between_anions": ["O30–O47 at 1.45 Å"], "trapped_pairs": [{"what": "two holes, in a new bond", "mainly_on": [{"atom": "O30", "bonds": "O at 1.45, Al at 1.85, Zr at 2.18 Å"}, {"atom": "O47", "bonds": "O at 1.45, Al at 2.00, Zr at 2.21, Zr at 2.36 Å"}]}], "unpaired_electrons_tried_in_either_method": [0], "starts": {"HSE06": 2, "r²SCAN": 12}, "largest_force_ev_per_angstrom": 0.027, "relaxed_positions_of_atoms_that_moved_over_0.15_angstrom": {"Al3": [6.32, 8.93, 8.43], "Al6": [3.33, 8.45, 7.87], "Al14": [8.37, 4.97, 8.01], "O23": [6.85, 4.94, 6.98], "O27": [8.86, 6.25, 6.76], "O30": [5.82, 7.18, 8.12], "O42": [9.12, 10.47, 1.08], "O44": [4.69, 9.52, 8.45], "O47": [4.48, 7.02, 8.67], "O49": [7.56, 3.1, 8.51], "O50": [1.79, 8.01, 4.67], "O55": [0.76, 6.61, 7.69], "O56": [3.32, 5.21, -0.04], "O58": [0.07, 6.58, 10.22], "O59": [3.54, 3.56, 2.17], "O71": [8.95, 2.79, 10.41], "O75": [7.04, 8.79, 10.01], "O76": [3.34, 2.52, 4.56], "O77": [5.31, 3.41, 5.76], "O87": [7.42, 9.5, 7.26], "Zr92": [4.2, 7.01, 0.43], "Zr94": [4.78, 5.68, 6.93], "Zr99": [7.53, 5.74, 5.11], "Zr103": [10.31, 7.43, 6.09], "Zr105": [4.46, 0.88, 8.86]}}, {"charge": "+1", "unpaired_electrons": 1, "carriers": "bound", "correction_included_in_hse06_ev": 0.11, "atoms_with_most_spin": [{"atom": "O30", "spin": 0.54, "bonds": "Al at 1.77, Zr at 2.08 Å"}, {"atom": "O47", "spin": 0.45, "bonds": "Al at 1.90, Zr at 2.08, Zr at 2.21 Å"}], "other_minima": [{"uncorrected_energy_over_this_in_hse06_ev": 0.15, "unpaired_electrons": 1}, {"uncorrected_energy_over_this_in_hse06_ev": 0.24, "unpaired_electrons": 1}, {"uncorrected_energy_over_this_in_hse06_ev": 0.48, "unpaired_electrons": 1}], "unpaired_electrons_tried_in_either_method": [1], "starts": {"HSE06": 6, "r²SCAN": 8}, "largest_force_ev_per_angstrom": 0.028, "relaxed_positions_of_atoms_that_moved_over_0.15_angstrom": {"Al3": [6.34, 8.87, 8.34], "Al11": [1.56, 1.77, 9.25], "O30": [6.15, 7.21, 7.79], "O47": [4.22, 6.88, 8.69], "O59": [3.53, 3.52, 2.24], "O75": [7.03, 8.78, 9.96], "Zr99": [7.53, 5.77, 5.12]}}, {"charge": "0", "unpaired_electrons": 0, "lowest_of_the_charges_tried_at_fermi_levels": "above 1.21 eV", "unpaired_electrons_tried_in_either_method": [0], "starts": {"HSE06": 2, "r²SCAN": 3}, "largest_force_ev_per_angstrom": 0.023}]}